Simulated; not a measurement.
{"formula": "ZrPt", "space_group": "Cmcm", "property": "relaxed structure and ground state", "method": {"name": "RPBE", "program": "dft", "in_general": "The crystal is relaxed with density functional theory in a plane-wave PAW code, using RPBE, a GGA functional, with spin. DFT starts from a learned potential's guess (PET-MAD or PET-OMat) where that lies near the starting structure, and from the starting structure too where the guess goes far. A few collinear magnetic orders are tried wherever a moment survives, and the relaxation keeps the starting symmetry unless such an order lowers it. All this is at 0 K, for perfectly ordered crystals, without zero-point energy, spin–orbit coupling, a Hubbard U or long-range dispersion forces."}, "structure": {"cell": {"a": 3.47, "b": 10.479, "c": 4.337}, "sites": [["Zr", "4c", 0, 0.1417, 0.25], ["Pt", "4c", 0, 0.408, 0.25]], "relaxed_in": "RPBE", "starting_structure": "a calculated one from the Materials Project", "before_relaxation": {"space_group": "Cmcm", "cell": {"a": 3.433, "b": 10.407, "c": 4.282}, "sites": [["Zr", "4c", 0, 0.1413, 0.25], ["Pt", "4c", 0, 0.4077, 0.25]]}}, "values": {"volume_Å3_per_atom": 19.71, "density_g_per_cm3": 12.06, "formation_energy_eV_per_atom": -1.098, "band_gap_eV": 0.0, "magnetic_order": "none"}, "notes_on_the_results": {"notes": ["Relaxed ZrPt: space group Cmcm, 4 atoms in the primitive cell, 19.71 Å³ per atom, 12.06 g/cm³", "Neighbours: Zr has 7 Pt (1 at 2.79, 4 at 2.83 and 2 at 3.00 Å) and 8 Zr (2 at 3.47, 4 at 3.59 and 2 at 3.68 Å). Pt has 7 Zr (1 at 2.79, 4 at 2.83 and 2 at 3.00 Å) and 2 Pt at 2.90 Å.", "Formation energy: −1.098 eV per atom, from hcp Zr (space group P6_3/mmc) and fcc Pt (space group Fm-3m).", "Magnetism: no moments. No lower state came from starting with parallel spins.", "Band gap (RPBE): none, so it is a metal. The density of states at the Fermi level, averaged over about 0.1 eV, is 0.43 per eV per atom."]}, "run_times": {"this_calculation": ["RPBE single point, 4 runs (4 atoms): from 4 s (420 k-points, light settings) to 5 s (420 k-points, spin-polarised, light settings) on 4 vCPUs (AMD EPYC), summing to 18 s.", "RPBE relaxation (4 atoms, 480 k-points, 6 steps): 13 s on 4 vCPUs (AMD EPYC).", "RPBE relaxation (4 atoms, 2,700 k-points, 6 steps): 10 s on 16 vCPUs (AMD EPYC).", "RPBE single point with band energies (4 atoms, 540 k-points, bands at 446 k-points): 10 s on 4 vCPUs (AMD EPYC).", "Together these used 5.4 vCPU-minutes."]}}